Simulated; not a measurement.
{"fragment": "Cl", "formula": "Cl", "face": "Ni₂Al₃(10-11)", "about": "Part of a network of reactions for the thermal atomic layer deposition of Ni2Al3 on itself. The slab was cut from the crystal at rev-vdW-DF2's lattice (a = 4.023, c = 4.895 Å), and is 8.5 Å thick, with its lowest 56% of atoms held and Al outermost. In rev-vdW-DF2 it had the lowest surface energy of 27 endings of 9 low-index faces that aren't polar, each in its smallest cell, at chemical potentials midway between those of the film's equilibria with its two neighbouring solids. In rev-vdW-DF2's tests of this slab with Cl, CO and an adatom, a finer k-mesh than the energies' moved an energy of adsorption by up to 0.01 eV (0.9%), a wider cell (where the site was the same) by 0.01 eV (0.9%), and more held layers by 0.04 eV (2.9%), where the percentages are of those energies' mean size.", "method": "Plane-wave PAW DFT. rev-vdW-DF2 made the structures and vibrations, from starts that learned potentials proposed, and r²SCAN+rVV10, optB88-vdW and RPBE are single points on those structures. optB88-vdW is close kin to rev-vdW-DF2, so their agreement shows little, and RPBE has no dispersion, so it binds large fragments too weakly. A star marks what is adsorbed. Each fragment is alone in its cell on a clean face, where a film that grows is crowded and rough. Energies are electronic, with no zero-point energy unless they say so. The slab is Al60Ni30, with its lowest 50 atoms held, in a cell of 1.21 nm² by 25 Å, with a dipole correction. Its k-mesh is 2×2 shifted for structures and 3×3 for energies, which are extrapolated from a Gaussian smearing of 0.2 eV. Each energy had a search for lower electronic states. rev-vdW-DF2's also tested for a magnet, and the other methods have spin only where it found one. Free molecules and solids were relaxed in rev-vdW-DF2 too, in cells and meshes of their own, and each method has one cutoff for them and the slab. Atoms count as bonded within 1.22 times the sum of their covalent radii plus 0.1 Å, and hollows of different stacking aren't told apart. Wavenumbers are with the slab held still, so by the reduced mass the stretch of a bond to one of its atoms is too low, by up to about half where that atom is much the lighter.", "search": "The learned potential PET-MAD relaxed 32 starts, which were made by docking it at random sites. Another learned potential relaxed 48 more starts. DFT relaxed 3 of the proposed structures.", "known_errors": ["Against 9 binding energies of H, O and small molecules on Ru, Rh and Ir, derived from measurements, the mean absolute error was 0.33 eV (29% of the mean size) in rev-vdW-DF2, 0.49 (43%) in r²SCAN+rVV10, 0.33 (29%) in optB88-vdW and 0.29 (25%) in RPBE. In rev-vdW-DF2, all of them were too strong. RPBE's error is mostly that of NH₃ and two alkanes, which it binds too weakly or not at all. In rev-vdW-DF2, 7 differences between them of over 0.2 eV (0.61 on average) were 25% off, and 100% had the right sign. So rev-vdW-DF2 missed our pass mark (0.2 eV and 25%, with differences under 50% off and 85% right in sign). Trends between faces are barely tested. No measured case had a halogen, a precursor or a large ligand, or was on Mo or a compound.", "A random 75 early fragments were searched again, about three times as hard and from another seed. In rev-vdW-DF2 that found a state over 0.1 eV lower (3% of a mean formation energy) in 6 of them, by at most 0.8 eV. The larger ones among them had had about 50 to 65 starts on PET-MAD, where later ones have 112."], "adsorption_energy_eV": {"reaction": "Cl(g) → Cl*", "unpaired_electrons_in_the_gas": 1, "rev-vdW-DF2": -4.35, "r²SCAN+rVV10": -4.45, "optB88-vdW": -4.35, "RPBE": -3.99, "range": "0.46 eV, 11% of their mean size (0.10 eV without RPBE)", "signs": "agree"}, "formation_energy_eV": {"reaction": "HCl(g) → Cl* + 0.5 H2(g)", "rev-vdW-DF2": -2.07, "r²SCAN+rVV10": -2.18, "optB88-vdW": -2.15, "RPBE": -1.79, "range": "0.39 eV, 19% of their mean size (0.11 eV without RPBE)", "signs": "agree"}, "desorption": {"about": "Whole, by detailed balance with an ideal gas, assuming that every collision sticks with no barrier, on 15 sites a nm². It may react sooner. The adsorbate's atoms vibrate harmonically on a rigid slab, with imaginary modes and those under 50 cm⁻¹ raised to that, which understates the entropy of what is loosely bound.", "°C": [200, 300, 400], "rev-vdW-DF2_zero_point_change_on_adsorbing_eV": 0.02, "free_energy_of_adsorption_at_10_Pa_eV": {"rev-vdW-DF2": [-3.37, -3.17, -2.97], "r²SCAN+rVV10": [-3.47, -3.27, -3.07], "optB88-vdW": [-3.37, -3.17, -2.97], "RPBE": [-3.01, -2.81, -2.6]}, "log10_rate_constant_per_s": {"rev-vdW-DF2": [-31.8, -23.8, -18.2], "r²SCAN+rVV10": [-32.8, -24.6, -18.9], "optB88-vdW": [-31.8, -23.8, -18.2], "RPBE": [-27.9, -20.6, -15.4], "range": [4.9, 4.0, 3.5], "range_without_RPBE": [1.0, 0.8, 0.7]}}, "in_rev-vdW-DF2": {"bonded": "Cl to 2 Al", "bonds_to_the_slab_Å": {"Cl1–Al(s)": [2.42, 2.43]}, "bader_charge_e": -0.88, "work_function_eV": {"clean": 3.87, "with_it": 4.06}, "largest_move_of_a_slab_atom_Å": 0.31, "wavenumbers_cm-1": "81 99 223", "poses_and_their_eV_above_it_on_the_structures_mesh": [["Cl to 2 Al", 0.0], ["Cl to 1 Al", 0.05]], "structure_Å": "Cl1 0.00 0.00 2.10; Al(s) 0.25 -1.41 0.14; Al(s) -0.31 1.39 0.12"}, "run_times": ["a search for a fragment's poses with the learned potential PET-MAD (91 atoms): 71 s on 16 vCPUs (Intel Xeon).", "relaxations with a learned potential, and not DFT (91 atoms): 6 s on one shared H100.", "rev-vdW-DF2 relaxation of a slab, 4 runs (90 to 91 atoms): 31 to 82 s each on 16 vCPUs (AMD EPYC, Intel Xeon).", "rev-vdW-DF2 single point on a slab, with a search for lower electronic states, 4 runs (90 to 91 atoms): 43 to 650 s each on 16 vCPUs (AMD EPYC, Intel Xeon).", "r²SCAN+rVV10 single point on a slab, with a search for lower electronic states, 2 runs (90 to 91 atoms): 135 to 208 s each on 16 vCPUs (AMD EPYC, Intel Xeon).", "optB88-vdW single point on a slab, with a search for lower electronic states, 2 runs (90 to 91 atoms): 32 to 57 s each on 16 vCPUs (AMD EPYC, Intel Xeon).", "RPBE single point on a slab, with a search for lower electronic states, 2 runs (90 to 91 atoms): 42 to 83 s each on 16 vCPUs (AMD EPYC, Intel Xeon).", "rev-vdW-DF2 force constants of an adsorbate by finite differences in the DFT code (91 atoms): 159 s on 16 vCPUs (Intel Xeon)."]}